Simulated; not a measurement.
{"formula": "CaSc5Pd6", "space_group": "Cmmm", "property": "orbital make-up of the electronic states", "method": {"name": "r²SCAN, with Löwdin's projections of the states", "program": "our DFT code", "known_error": "In our tests on 61 crystals, our DFT code and VASP agreed within 0.05 eV on a centre and 1 point on a share nine times in ten, but another choice of orbitals often changes a share by 10 to 60% of itself, and typically moves a centre by 0.1 eV, or by 0.3 for an early metal's d and 0.7 for a metal's p."}, "notes": ["Our DFT code projects the states on free atoms' orbitals, made orthogonal by Löwdin's method, and our own script averages over energy, so counts and shares are approximate.", "A shell's centre is the mean energy of the middle 80% of its filled states, over all its element's atoms, and its marks are the means around their 10% and 90% points. Its count includes its share of the bonds, so a formally empty shell has one too.", "Energies are from the Fermi level, and states are counted down to −12 eV, or −17 for Sc 3d. A shell may have gaps between its marks, so its centre is a mean and needn't be a level. Weight in a distant band can pull a mark far out, and the centre too.", "Densities of states are of both spins, and are converged to about 5%, except beside narrow peaks and in dips. Those at the Fermi level are averaged over about 0.1 eV, so beside a steep edge they take in its tail.", "The rest of the states lies in shells that aren't named, such as most elements' outer s, or in no orbital, as between the atoms. Most metals' empty p shells aren't projected on, so their neighbours' counts and shares take in part of that weight.", "The empty d shell of Ca is projected on for the shares, and not for the counts.", "The d shells of Ca and Sc are wide enough to take in part of the neighbours' states, so their weight in the filled states and at the Fermi level can be too high."], "values": {"filled_shells": {"Sc 3d": {"electrons_per_atom": 1.7, "centre_eV": -2.37, "lower_mark_eV": -4.4, "upper_mark_eV": -0.3}, "Pd 4d": {"electrons_per_atom": 9.3, "centre_eV": -3.57, "lower_mark_eV": -4.4, "upper_mark_eV": -2.5}}, "states_at_the_fermi_level_per_eV_per_atom": 0.57, "mean_states_per_eV_per_atom_in_ranges_from_the_fermi_level": {"−1.5 to 0 eV": 0.46, "−0.3 to 0 eV": 0.55, "0 to 0.3 eV": 0.61, "0 to 1.5 eV": 1.0}, "shares_at_the_fermi_level_percent": {"Sc 3d": 51, "Pd 4d": 15, "Ca 3d": 4, "the rest": 30}, "states_at_the_fermi_level_per_eV_per_atom_of_its_element": {"Ca 3d": 0.28, "Sc 3d": 0.7, "Pd 4d": 0.17}}, "structure": {"cell": {"a": 4.684, "b": 14.151, "c": 6.659}, "sites": [["Ca", "2a", 0, 0, 0], ["Sc", "2d", 0, 0, 0.5], ["Sc", "4i", 0, 0.333, 0], ["Sc", "4j", 0, 0.334, 0.5], ["Pd", "4l", 0, 0.5, 0.2709], ["Pd", "8n", 0, 0.1752, 0.2563]], "relaxed_in": "r²SCAN", "starting_structure": "a calculated one from the Alexandria database"}, "ground_state": {"method": "r²SCAN", "program": "our DFT code", "energy_above_hull_meV_per_atom": 21, "magnetic_order": "none"}, "notes_on_the_results": {"notes": ["Within 1.5 eV of the Fermi level the density of states, per eV and atom and averaged over about 0.1 eV, is highest (1.66) at +1.20 eV. Within 1.5 eV of the Fermi level it is lowest (0.32) at the lower end of that range."]}, "run_times": {"this_property": ["Our DFT code, r²SCAN single point with density of states, 2 runs (12 atoms, 384 k-points, 2,250-point k-mesh for the density of states): 47 to 63 s each on 16 vCPUs (AMD EPYC).", "Of these, the runs added for the analysis of the shells (methods run: r²SCAN) used 13 vCPU-minutes.", "Of these, the runs added for the analysis of the Fermi level (methods run: r²SCAN) used 17 vCPU-minutes.", "A calculation may also rest on runs that weren't added for it."]}}